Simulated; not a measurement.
{"formula": "MgMnP4O12", "space_group": "C2/c", "property": "band gap and magnetic moments under pressure", "method": {"name": "r²SCAN+U (U = 1.7 eV on Mn), from cells of slightly less and more volume with the shape and atoms relaxed, at 0 K", "program": "dft", "known_error": "In our tests of r²SCAN on nine mostly stiff crystals without moments, the gap's dE/d ln V was on average 1.0 eV from the measured one and its dE/dP 7 meV per GPa, though a soft crystal's error per GPa can be many times that, and those tests say nothing of a magnet's slopes."}, "notes": ["The remaining notes are on the crystal's structure and ground state.", "In our tests on oxides of divalent Mn or Ni, the gap in r²SCAN with a U was mostly too narrow, by up to 1.8 eV.", "r²SCAN+U can choose the wrong magnetic order, or give one to a crystal that really has none."], "structure": {"cell": {"a": 11.94, "b": 8.323, "c": 10.236, "beta": 119.55}, "sites": [["Mg", "4e", 0, 0.546, 0.25], ["Mn", "4c", 0.25, 0.25, 0], ["P", "8f", 0.0098, 0.2404, 0.4796], ["P", "8f", 0.1966, 0.0107, 0.6925], ["O", "8f", 0.0281, 0.378, 0.4025], ["O", "8f", 0.0416, 0.2669, 0.9139], ["O", "8f", 0.0785, 0.1095, 0.1434], ["O", "8f", 0.1433, 0.1463, 0.5652], ["O", "8f", 0.1987, 0.4273, 0.8228], ["O", "8f", 0.2285, 0.077, 0.84]], "relaxed_in": "r²SCAN+U (U = 1.7 eV on Mn)", "starting_structure": "a calculated one from the Materials Project"}, "values": {"gap_slope_with_pressure_meV_per_GPa": -66.1, "gap_slope_with_log_volume_eV": 4.16, "least_direct_gap_slope_with_log_volume_eV": 3.97, "log_moment_slope_with_log_volume": 0.02, "hydrostatic_bulk_modulus_GPa": 62.9}, "ground_state": {"method": "r²SCAN+U", "program": "dft", "energy_above_hull_meV_per_atom": 5, "band_gap_eV": 4.75, "magnetic_order": "antiferromagnetic"}, "notes_on_the_results": {"notes": ["With 2% less and more volume (steps of 0.02 in ln V), and the shape and atoms relaxed, in the same magnetic order, the pressure changes by +1.29 and −1.23 GPa, which is a bulk modulus of 62.9 GPa. Each 1% of volume changes a by 0.52%, b by 0.21% and c by 0.35%, and the angles too.", "The r²SCAN+U gap changes by −87 meV when squeezed and by +79 meV when stretched, so dE/d ln V is 4.16 eV and dE/dP is −66.1 meV per GPa.", "The least direct gap changes by −83 meV when squeezed and by +76 meV when stretched, so its dE/d ln V is 3.97 eV and its dE/dP is −63.2 meV per GPa.", "The integral of the spin density's size, which is 0.28 μB per atom, changes by −0.03% when squeezed and by +0.03% when stretched, so d ln m/d ln V is 0.02."]}, "run_times": {"this_property": ["r²SCAN+U relaxation in a fixed cell, 7 runs (36 atoms, 100 k-points, spin-polarised): from 1.9 min (2 steps) to 6.4 min (7 steps) on 16 vCPUs (Intel Xeon), summing to 26 min.", "r²SCAN+U single point with band energies, 3 runs (36 atoms, 100 k-points, spin-polarised): from 67 s to 2.0 min (both of those: bands at 53 k-points) on 16 vCPUs (Intel Xeon), summing to 4.6 min.", "Together these used 8.3 vCPU-hours."]}}